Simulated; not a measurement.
{"material": "amorphous Sc₀.₉Ta₀.₁O₁.₃₇N₀.₁₅ on monolayer WSe₂", "family": "amorphous insulators on monolayer channels", "design": {"channel": "WSe2", "host": "Sc", "guest": "Ta", "share": 0.1, "nitrogen": 0.1}, "what": "one periodic stack of amorphous Sc₀.₉Ta₀.₁O₁.₃₇N₀.₁₅ and monolayer WSe₂, with two interfaces", "formula": "Sc45Ta5W12H8N8O72Se24", "method": "A stack is periodic, with one perfect trigonal prismatic sheet of 12 formula units between the two faces of a film of the insulator. The film was melted and quenched alone by the learned potential PET-MAD, with every mass set to 25 u, and four hydrogens on each face, which extra anions balance (two H₂O in an oxide). Restraints kept it within 21 Å, the anions apart, and each hydrogen on an anion near its face. That potential, with D3's dispersion, laid the sheet on the film and set the stack's height. Then r²SCAN+rVV10 relaxed its atoms for up to about eight steps at Γ, and r²SCAN at one other k-point lined up the sheet and the film's middle by the potentials at their atoms. The insulator's edges are medians over 6 cells of the glass alone, which PET-MAD quenched and r²SCAN relaxed. They are from PBE0 with 1/ε∞ of exact exchange, in one snapshot of PET-MAD's zero-point and 300 K vibrations. The sheet is cut from the 2H crystal, as r²SCAN+rVV10 relaxes that. Its edges are the free sheet's in HSE06, each moved as spin–orbit coupling moves r²SCAN's. The code is our DFT code, but for the crystal, the spin–orbit shifts and the glass's ε∞, which are VASP's.", "check_against_measurements": {"summary": "This method failed its check, against 20 barriers for holes by photoemission on MoS₂ and WS₂ of one or more layers. A change of insulator was 1.31 eV off (root mean square), where 0.5 was allowed and predicting no change gives 1.28. The values were 1.0 eV off, and the worst, one each of TiO₂ and ZnO, 2.5 eV. Three changes of channel on silica were 0.95 eV off, against 0.57. Six conduction edges by internal photoemission were from 0.4 eV too low to 1.4 eV too high. These figures are from before hydrogen was tethered to the anions in the melt. The channel's gap, which the barrier for electrons subtracts, is unchecked, as are the density, the permittivity and the bonds.", "properties": {}}, "caveats": ["The barriers rest on the dipoles of the film's faces, which the potential and the assumed amount of hydrogen set, and the standard errors leave that out. The potential feels no long-range field, and nothing keeps a film unpolarised. So a stack's barriers are for the film's middle, between faces whose own can differ by 2 eV. An insulator that is grown on a sheet may meet it quite differently, and its screening of the sheet's gap isn't included.", "A stack has a gap if r²SCAN gives it over 0.3 eV at its one k-point. The others are averaged in, and the mean is unsound if they are the majority.", "By our own rule, a cell is partly crystallised if its cations' strongest Bragg peak is over half a perfect crystal's. Glassy ones have 0.15 to 0.4 of it, and some lie between.", "The hybrid's gaps of these glasses can miss those of real films by about 2 eV either way. Silica's is 9.9 eV against a measured 8.9 (Afanas'ev and Stesmans, 2000).", "The quick quench leaves defects in some films, such as molecules of water, or silicon with under four anions."], "this_stack": {"electron_barrier_ev": 1.98, "hole_barrier_ev": 1.105, "r2scan_gap_at_one_k_point_ev": 1.668}, "mean_of_all_stacks": {"electron_barrier_ev": 1.68, "hole_barrier_ev": 1.401, "percent_with_a_gap": 100.0}, "partly_crystallised": false, "strongest_bragg_peak_of_the_cations": 0.288, "closest_pair_across_without_hydrogen": {"atoms": "Se–O", "angstrom": 2.79}, "hydrogens_on_no_anion": 0, "oxygens_with_two_or_more_hydrogens": 1, "quench_ps": 14.1, "structure_from_learned_potential": {"lattice_angstrom": [[11.424, 0.0, 0.0], [-5.712, 9.894, 0.0], [0.0, 0.0, 24.223]], "sites_fractional": [["W", 0.1692, 0.6716, 0.0786], ["Se", 0.8359, 0.3387, 0.011], ["Se", 0.8373, 0.3383, 0.1473], ["W", 0.3348, 0.004, 0.0799], ["Se", 0.0024, 0.6717, 0.01], ["Se", 0.0027, 0.6718, 0.1474], ["W", 0.171, 0.1723, 0.078], ["Se", 0.8368, 0.8387, 0.0094], ["Se", 0.8354, 0.8384, 0.1473], ["W", 0.3349, 0.5043, 0.0779], ["Se", 0.0037, 0.1719, 0.0094], ["Se", 0.0048, 0.1726, 0.1457], ["W", 0.5019, 0.8396, 0.0782], ["Se", 0.1694, 0.5056, 0.0092], ["Se", 0.1698, 0.505, 0.1474], ["W", 0.5025, 0.339, 0.0797], ["Se", 0.1699, 0.0041, 0.0101], ["Se", 0.1679, 0.0052, 0.1477], ["W", 0.6704, 0.6721, 0.078], ["Se", 0.3377, 0.3383, 0.0095], ["Se", 0.3354, 0.3396, 0.1474], ["W", 0.8368, 0.005, 0.0783], ["Se", 0.503, 0.6724, 0.0095], ["Se", 0.502, 0.6723, 0.1449], ["W", 0.6691, 0.1712, 0.0795], ["Se", 0.3352, 0.8393, 0.0099], ["Se", 0.3352, 0.8369, 0.1478], ["W", 0.836, 0.5058, 0.079], ["Se", 0.5009, 0.1711, 0.0119], ["Se", 0.503, 0.1716, 0.1486], ["W", 0.0024, 0.8383, 0.0787], ["Se", 0.6688, 0.5037, 0.0102], ["Se", 0.6699, 0.5066, 0.1475], ["W", 0.0046, 0.3394, 0.0782], ["Se", 0.6696, 0.0058, 0.0103], ["Se", 0.6702, 0.0047, 0.1472], ["N", 0.0963, 0.696, 0.4937], ["O", 0.6736, 0.8339, 0.7596], ["Sc", 0.4074, 0.2009, 0.5543], ["Sc", 0.4094, 0.4143, 0.3134], ["Sc", 0.0333, 0.2649, 0.3084], ["Sc", 0.2766, 0.1054, 0.3455], ["Sc", 0.274, 0.9184, 0.6609], ["Sc", 0.7673, 0.3918, 0.4625], ["O", 0.7589, 0.5706, 0.4841], ["O", 0.5519, 0.5519, 0.3743], ["O", 0.0598, 0.8099, 0.6423], ["Sc", 0.0225, 0.4782, 0.5623], ["Sc", 0.7167, 0.1558, 0.8225], ["O", 0.0071, 0.4719, 0.7368], ["Sc", 0.2234, 0.5541, 0.3289], ["O", 0.7001, 0.4325, 0.3903], ["Sc", 0.5924, 0.8801, 0.4829], ["O", 0.2212, 0.3329, 0.7509], ["Ta", 0.3622, 0.6577, 0.6252], ["Sc", 0.153, 0.5617, 0.4482], ["O", 0.8419, 0.0782, 0.8302], ["N", 0.2742, 0.5778, 0.6937], ["O", 0.5483, 0.8164, 0.6635], ["O", 0.6995, 0.0704, 0.7444], ["O", 0.4637, 0.0975, 0.3687], ["Sc", 0.5136, 0.379, 0.4218], ["N", 0.2405, 0.4787, 0.4007], ["Sc", 0.5886, 0.3848, 0.7992], ["O", 0.7011, 0.4031, 0.6711], ["Sc", 0.6097, 0.7857, 0.3093], ["O", 0.9448, 0.1671, 0.7178], ["Sc", 0.1954, 0.6465, 0.7589], ["O", 0.9472, 0.4553, 0.4212], ["O", 0.9055, 0.1701, 0.3746], ["O", 0.09, 0.3865, 0.499], ["Sc", 0.7076, 0.1061, 0.3647], ["O", 0.9127, 0.6572, 0.3582], ["O", 0.5104, 0.9757, 0.5216], ["Sc", 0.715, 0.3365, 0.5927], ["N", 0.5017, 0.0081, 0.8126], ["O", 0.5253, 0.6283, 0.6011], ["O", 0.1264, 0.2038, 0.6424], ["Sc", 0.1513, 0.0278, 0.4777], ["O", 0.1563, 0.015, 0.7135], ["O", 0.2825, 0.0883, 0.6235], ["O", 0.3642, 0.714, 0.477], ["Sc", 0.0712, 0.9929, 0.6287], ["O", 0.739, 0.6728, 0.6778], ["N", 0.3308, 0.2738, 0.3871], ["Sc", 0.2717, 0.2144, 0.6974], ["O", 0.3849, 0.6854, 0.7898], ["O", 0.4047, 0.4064, 0.6762], ["O", 0.0113, 0.3519, 0.6234], ["O", 0.7218, 0.2565, 0.314], ["Sc", 0.5842, 0.4882, 0.6492], ["N", 0.6983, 0.9327, 0.5698], ["O", 0.72, 0.3148, 0.7761], ["O", 0.2375, 0.4005, 0.289], ["O", 0.788, 0.9995, 0.4567], ["O", 0.5377, 0.9431, 0.4141], ["Sc", 0.752, 0.6957, 0.7633], ["Sc", 0.0858, 0.8693, 0.767], ["Sc", 0.1492, 0.3026, 0.5686], ["O", 0.429, 0.7078, 0.3441], ["O", 0.2128, 0.9717, 0.8278], ["O", 0.5881, 0.9573, 0.306], ["Sc", 0.8988, 0.6384, 0.6613], ["Sc", 0.5557, 0.9971, 0.6046], ["O", 0.3245, 0.0267, 0.5023], ["O", 0.8664, 0.9496, 0.6566], ["O", 0.5447, 0.6015, 0.2673], ["O", 0.4812, 0.2411, 0.8566], ["Sc", 0.4048, 0.8773, 0.3519], ["Sc", 0.9108, 0.2138, 0.4676], ["O", 0.72, 0.1972, 0.4392], ["O", 0.9029, 0.5558, 0.5888], ["O", 0.841, 0.3373, 0.5314], ["O", 0.4463, 0.2095, 0.7462], ["O", 0.1789, 0.9586, 0.4012], ["O", 0.765, 0.828, 0.3568], ["O", 0.7331, 0.1743, 0.6394], ["O", 0.0375, 0.9342, 0.5474], ["O", 0.7813, 0.746, 0.5674], ["O", 0.917, 0.8918, 0.7775], ["O", 0.4275, 0.2554, 0.2858], ["O", 0.3343, 0.9664, 0.2871], ["Sc", 0.5306, 0.1623, 0.2901], ["Sc", 0.3822, 0.5079, 0.7416], ["Sc", 0.5215, 0.8949, 0.7438], ["O", 0.7678, 0.5452, 0.8222], ["O", 0.4357, 0.4645, 0.4757], ["Ta", 0.3939, 0.0871, 0.8104], ["O", 0.2326, 0.8219, 0.7357], ["Sc", 0.8696, 0.4552, 0.3467], ["Sc", 0.874, 0.9505, 0.5179], ["O", 0.931, 0.8297, 0.4505], ["Sc", 0.2288, 0.3184, 0.4476], ["Sc", 0.6016, 0.5793, 0.525], ["O", 0.6224, 0.7227, 0.4695], ["O", 0.0696, 0.6231, 0.8253], ["Sc", 0.8843, 0.1379, 0.6295], ["Sc", 0.4406, 0.6146, 0.4234], ["O", 0.8996, 0.1301, 0.2584], ["Sc", 0.7611, 0.6635, 0.4008], ["O", 0.5596, 0.5311, 0.7694], ["Ta", 0.9041, 0.5034, 0.7948], ["O", 0.2049, 0.711, 0.3742], ["O", 0.6532, 0.181, 0.9039], ["Sc", 0.5097, 0.093, 0.455], ["Sc", 0.6288, 0.1988, 0.7029], ["Sc", 0.3004, 0.8279, 0.5206], ["O", 0.2543, 0.2328, 0.527], ["O", 0.551, 0.2757, 0.4827], ["O", 0.5777, 0.4145, 0.5755], ["Sc", 0.9281, 0.0016, 0.3929], ["O", 0.9269, 0.6625, 0.7444], ["O", 0.5385, 0.166, 0.5953], ["Ta", 0.6975, 0.8122, 0.6223], ["O", 0.2442, 0.519, 0.5782], ["O", 0.0224, 0.4376, 0.3098], ["O", 0.8897, 0.3598, 0.8488], ["N", 0.3315, 0.8049, 0.6047], ["O", 0.4761, 0.0047, 0.6863], ["O", 0.0746, 0.0825, 0.3224], ["N", 0.0535, 0.1273, 0.452], ["Sc", 0.0879, 0.3598, 0.7007], ["Sc", 0.9359, 0.7157, 0.5264], ["Sc", 0.0709, 0.7605, 0.4072], ["Ta", 0.841, 0.0084, 0.7622], ["O", 0.9519, 0.1419, 0.5519], ["H", 0.2908, 0.9229, 0.253], ["H", 0.8278, 0.137, 0.241], ["H", 0.0284, 0.0312, 0.2899], ["H", 0.5291, 0.5968, 0.228], ["H", 0.5818, 0.2047, 0.898], ["H", 0.9656, 0.3827, 0.8726], ["H", 0.7203, 0.2494, 0.9282], ["H", 0.4111, 0.7091, 0.8278]]}, "structure_after_r2scan": {"lattice_angstrom": [[11.424, 0.0, 0.0], [-5.712, 9.894, 0.0], [0.0, 0.0, 24.223]], "sites_fractional": [["W", 0.1912, 0.6917, 0.0809], ["Se", 0.8579, 0.3589, 0.0128], ["Se", 0.8593, 0.3584, 0.1506], ["W", 0.3565, 0.0241, 0.082], ["Se", 0.0238, 0.6918, 0.0124], ["Se", 0.0251, 0.6922, 0.1503], ["W", 0.1933, 0.1928, 0.0805], ["Se", 0.8587, 0.8591, 0.012], ["Se", 0.8579, 0.8595, 0.1504], ["W", 0.3569, 0.5247, 0.0805], ["Se", 0.0257, 0.1923, 0.0116], ["Se", 0.0278, 0.1927, 0.1491], ["W", 0.5248, 0.8612, 0.0801], ["Se", 0.191, 0.5254, 0.0117], ["Se", 0.1915, 0.5252, 0.1502], ["W", 0.5249, 0.3601, 0.0824], ["Se", 0.1916, 0.0245, 0.0121], ["Se", 0.1905, 0.026, 0.1506], ["W", 0.6926, 0.6924, 0.0809], ["Se", 0.3601, 0.3594, 0.0119], ["Se", 0.3571, 0.3595, 0.1506], ["W", 0.8589, 0.0261, 0.081], ["Se", 0.5251, 0.6927, 0.0119], ["Se", 0.5245, 0.6947, 0.1477], ["W", 0.6919, 0.1917, 0.0817], ["Se", 0.357, 0.8596, 0.0117], ["Se", 0.3578, 0.8573, 0.1501], ["W", 0.8576, 0.5252, 0.0817], ["Se", 0.523, 0.1922, 0.0144], ["Se", 0.525, 0.1913, 0.1512], ["W", 0.0246, 0.859, 0.0814], ["Se", 0.6911, 0.5245, 0.0125], ["Se", 0.6923, 0.5268, 0.151], ["W", 0.0257, 0.3587, 0.081], ["Se", 0.6928, 0.027, 0.0118], ["Se", 0.6918, 0.0247, 0.15], ["N", 0.0884, 0.6862, 0.4937], ["O", 0.6681, 0.8279, 0.7585], ["Sc", 0.4007, 0.194, 0.5536], ["Sc", 0.4026, 0.4087, 0.3138], ["Sc", 0.0279, 0.2622, 0.3055], ["Sc", 0.2695, 0.0995, 0.3439], ["Sc", 0.2689, 0.9128, 0.6611], ["Sc", 0.7615, 0.3854, 0.461], ["O", 0.7504, 0.5629, 0.4832], ["O", 0.547, 0.547, 0.3744], ["O", 0.0524, 0.805, 0.6449], ["Sc", 0.018, 0.475, 0.5607], ["Sc", 0.7121, 0.1498, 0.8216], ["O", 0.9996, 0.4701, 0.735], ["Sc", 0.2183, 0.5501, 0.3276], ["O", 0.6938, 0.4242, 0.389], ["Sc", 0.5868, 0.8755, 0.4823], ["O", 0.2151, 0.3297, 0.7499], ["Ta", 0.357, 0.6525, 0.625], ["Sc", 0.1441, 0.5538, 0.4462], ["O", 0.8367, 0.0719, 0.8289], ["N", 0.2671, 0.573, 0.6929], ["O", 0.5415, 0.8101, 0.6627], ["O", 0.6945, 0.0644, 0.743], ["O", 0.4588, 0.0931, 0.3686], ["Sc", 0.5091, 0.3739, 0.4216], ["N", 0.235, 0.4722, 0.3994], ["Sc", 0.582, 0.3774, 0.7993], ["O", 0.6967, 0.3986, 0.6706], ["Sc", 0.6035, 0.7771, 0.3096], ["O", 0.9397, 0.1638, 0.7169], ["Sc", 0.1891, 0.642, 0.7591], ["O", 0.9402, 0.4448, 0.4196], ["O", 0.8993, 0.1625, 0.3711], ["O", 0.0853, 0.3811, 0.498], ["Sc", 0.7012, 0.0984, 0.3651], ["O", 0.9064, 0.6504, 0.3583], ["O", 0.5043, 0.9703, 0.5214], ["Sc", 0.7092, 0.3316, 0.5918], ["N", 0.4984, 0.0055, 0.8114], ["O", 0.5203, 0.6228, 0.601], ["O", 0.1189, 0.1971, 0.6414], ["Sc", 0.1448, 0.0222, 0.4776], ["O", 0.1536, 0.0129, 0.715], ["O", 0.2745, 0.0807, 0.6231], ["O", 0.3589, 0.709, 0.476], ["Sc", 0.065, 0.9864, 0.6285], ["O", 0.7349, 0.6677, 0.6774], ["N", 0.3262, 0.2683, 0.3863], ["Sc", 0.2634, 0.2104, 0.697], ["O", 0.3803, 0.6816, 0.7888], ["O", 0.3983, 0.4019, 0.6756], ["O", 0.0054, 0.3462, 0.6218], ["O", 0.7176, 0.2493, 0.3135], ["Sc", 0.5786, 0.4829, 0.6491], ["N", 0.6953, 0.9293, 0.5697], ["O", 0.7145, 0.3092, 0.7757], ["O", 0.2318, 0.3965, 0.2873], ["O", 0.7819, 0.9943, 0.4547], ["O", 0.5299, 0.9368, 0.4136], ["Sc", 0.7451, 0.6911, 0.7629], ["Sc", 0.0788, 0.8643, 0.7673], ["Sc", 0.1433, 0.2975, 0.5675], ["O", 0.4224, 0.7008, 0.3436], ["O", 0.2066, 0.9631, 0.8283], ["O", 0.5844, 0.949, 0.3057], ["Sc", 0.8932, 0.6299, 0.6624], ["Sc", 0.5502, 0.9915, 0.6036], ["O", 0.3183, 0.0201, 0.5015], ["O", 0.8592, 0.9447, 0.6576], ["O", 0.5407, 0.5942, 0.2675], ["O", 0.4721, 0.2318, 0.8563], ["Sc", 0.3989, 0.8702, 0.3511], ["Sc", 0.9043, 0.2091, 0.4679], ["O", 0.7138, 0.1901, 0.439], ["O", 0.8978, 0.5507, 0.5888], ["O", 0.8365, 0.3335, 0.5303], ["O", 0.4415, 0.2052, 0.746], ["O", 0.1719, 0.9542, 0.4003], ["O", 0.76, 0.8223, 0.3564], ["O", 0.7277, 0.1701, 0.6386], ["O", 0.0299, 0.9271, 0.5472], ["O", 0.7743, 0.7404, 0.5667], ["O", 0.9108, 0.8867, 0.7769], ["O", 0.4218, 0.2515, 0.2851], ["O", 0.3309, 0.9626, 0.287], ["Sc", 0.5255, 0.1591, 0.2912], ["Sc", 0.3765, 0.5034, 0.7412], ["Sc", 0.5173, 0.8891, 0.7428], ["O", 0.761, 0.5361, 0.8235], ["O", 0.4295, 0.4587, 0.475], ["Ta", 0.3859, 0.0798, 0.8092], ["O", 0.2261, 0.8172, 0.7362], ["Sc", 0.8631, 0.4489, 0.3451], ["Sc", 0.8678, 0.9447, 0.5159], ["O", 0.9255, 0.8214, 0.4507], ["Sc", 0.2228, 0.3122, 0.4463], ["Sc", 0.5949, 0.5732, 0.5248], ["O", 0.6177, 0.7182, 0.4693], ["O", 0.0642, 0.6152, 0.8258], ["Sc", 0.8774, 0.1317, 0.6275], ["Sc", 0.4345, 0.609, 0.4235], ["O", 0.896, 0.1396, 0.2507], ["Sc", 0.7552, 0.6585, 0.4005], ["O", 0.5543, 0.5243, 0.7683], ["Ta", 0.8982, 0.4975, 0.7952], ["O", 0.1994, 0.7055, 0.3739], ["O", 0.6532, 0.1859, 0.9032], ["Sc", 0.5024, 0.087, 0.4543], ["Sc", 0.6231, 0.1933, 0.702], ["Sc", 0.294, 0.8207, 0.5196], ["O", 0.2475, 0.2257, 0.526], ["O", 0.5458, 0.27, 0.4827], ["O", 0.5717, 0.4085, 0.5753], ["Sc", 0.9241, 0.9984, 0.3903], ["O", 0.9191, 0.6564, 0.7458], ["O", 0.5319, 0.1607, 0.5957], ["Ta", 0.6927, 0.8065, 0.6218], ["O", 0.2392, 0.5135, 0.578], ["O", 0.0184, 0.435, 0.3086], ["O", 0.8868, 0.3513, 0.8476], ["N", 0.325, 0.7989, 0.6044], ["O", 0.4704, 0.9989, 0.686], ["O", 0.0705, 0.0794, 0.3195], ["N", 0.0453, 0.1196, 0.4513], ["Sc", 0.0801, 0.3567, 0.6991], ["Sc", 0.928, 0.7085, 0.5257], ["Sc", 0.0649, 0.7559, 0.4066], ["Ta", 0.8363, 0.0041, 0.7605], ["O", 0.9464, 0.1381, 0.5502], ["H", 0.2862, 0.9188, 0.2531], ["H", 0.8097, 0.1354, 0.2504], ["H", 0.0244, 0.0278, 0.287], ["H", 0.5185, 0.5854, 0.2288], ["H", 0.5776, 0.2033, 0.8959], ["H", 0.9661, 0.3683, 0.8679], ["H", 0.7253, 0.267, 0.9199], ["H", 0.407, 0.704, 0.8269]]}, "definitions": "The barrier for holes is the channel's valence edge less the insulator's, and that for electrons is the insulator's conduction edge less the channel's. By our own rule, the glass's valence edge passes over one filled level for every 20 anions, which in oxides usually puts it 0.2 to 0.7 eV under the highest, and with nitrogen can put it further. Its conduction edge passes over up to as many empty levels that are spread over fewer than ten atoms.", "run_times": ["r²SCAN and HSE06 on the channel in our DFT code, 2 runs (3 to 12 atoms): 24 to 45 s each on 16 vCPUs (AMD EPYC, Intel Xeon).", "melt, quench and vibrations of the glass with PET-MAD, 6 runs (106 atoms): 2,129 to 2,845 s each on 4 vCPUs (AMD EPYC).", "r²SCAN relaxation of the glass in our DFT code, 6 runs (106 atoms): 129 to 452 s each on 16 vCPUs (AMD EPYC).", "levels of the glass in our DFT code, once with HSE06 and twice with dielectric-dependent PBE0, 6 runs (106 atoms): 219 to 296 s each on 16 vCPUs (AMD EPYC).", "melt and quench of the film with PET-MAD, 16 runs (138 atoms): 1,621 to 3,573 s each on 4 vCPUs (AMD EPYC).", "relaxation of the sheet on the film with PET-MAD and D3, 16 runs (174 atoms): 411 to 830 s each on 4 vCPUs (AMD EPYC).", "r²SCAN+rVV10 relaxation of the stack in our DFT code, 16 runs (174 atoms): 95 to 420 s each on 16 vCPUs (AMD EPYC, Intel Xeon)."]}